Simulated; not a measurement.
{"fragment": "Cp", "formula": "C5H5", "abbreviations": {"Cp": "cyclopentadienyl, C5H5"}, "face": "CoSi(100)", "about": "Part of a network of reactions for the thermal atomic layer deposition of CoSi on itself. The slab was cut from the crystal at rev-vdW-DF2's lattice (a = 4.419 Å), and is 7.5 Å thick, with its lowest 50% of atoms held and Co and Si outermost. In rev-vdW-DF2 it had the lowest surface energy, by only 1 to 3%, of 29 endings of 6 low-index faces that aren't polar, each in its smallest cell, at chemical potentials midway between those of the film's equilibria with its two neighbouring solids. In rev-vdW-DF2's tests of this slab with Cl, CO and an adatom, a finer k-mesh than the energies' moved an energy of adsorption by up to 0.008 eV (0.5%), a wider cell (where the site was the same) by 0.005 eV (0.3%), and more held layers by 0.01 eV (0.7%), where the percentages are of those energies' mean size. The clean slab has no moment in rev-vdW-DF2, but r²SCAN+rVV10 has a magnetic state that is 20 meV an atom lower, which isn't used.", "method": "Plane-wave PAW DFT. rev-vdW-DF2 made the structures and vibrations, from starts that learned potentials proposed, and r²SCAN+rVV10, optB88-vdW and RPBE are single points on those structures. optB88-vdW is close kin to rev-vdW-DF2, so their agreement shows little, and RPBE has no dispersion, so it binds large fragments too weakly. A star marks what is adsorbed. Each fragment is alone in its cell on a clean face, where a film that grows is crowded and rough. Energies are electronic, with no zero-point energy unless they say so. The slab is Co48Si48, with its lowest 48 atoms held, in a cell of 1.17 nm² by 22.5 Å, with a dipole correction. Its k-mesh is 2×2 shifted for structures and 3×3 for energies, which are extrapolated from a Gaussian smearing of 0.2 eV. Each energy had a search for lower electronic states. rev-vdW-DF2's also tested for a magnet, and the other methods have spin only where it found one. Free molecules and solids were relaxed in rev-vdW-DF2 too, in cells and meshes of their own, and each method has one cutoff for them and the slab. Atoms count as bonded within 1.22 times the sum of their covalent radii plus 0.1 Å, and hollows of different stacking aren't told apart. Wavenumbers are with the slab held still, so by the reduced mass the stretch of a bond to one of its atoms is too low, by up to about half where that atom is much the lighter.", "search": "The learned potential PET-MAD relaxed 112 starts, which were made by docking it at random sites. It then tried 96 changes to the lowest. Another learned potential relaxed 144 more starts. DFT relaxed 5 of the proposed structures.", "known_errors": ["Against 9 binding energies of H, O and small molecules on Ru, Rh and Ir, derived from measurements, the mean absolute error was 0.33 eV (29% of the mean size) in rev-vdW-DF2, 0.49 (43%) in r²SCAN+rVV10, 0.33 (29%) in optB88-vdW and 0.29 (25%) in RPBE. In rev-vdW-DF2, all of them were too strong. RPBE's error is mostly that of NH₃ and two alkanes, which it binds too weakly or not at all. In rev-vdW-DF2, 7 differences between them of over 0.2 eV (0.61 on average) were 25% off, and 100% had the right sign. So rev-vdW-DF2 missed our pass mark (0.2 eV and 25%, with differences under 50% off and 85% right in sign). Trends between faces are barely tested. No measured case had a halogen, a precursor or a large ligand, or was on Mo or a compound.", "A random 75 early fragments were searched again, about three times as hard and from another seed. In rev-vdW-DF2 that found a state over 0.1 eV lower (3% of a mean formation energy) in 6 of them, by at most 0.8 eV. The larger ones among them had had about 50 to 65 starts on PET-MAD, where later ones have 112."], "formation_energy_eV": {"reaction": "5 CH4(g) → (Cp)* + 7.5 H2(g)", "rev-vdW-DF2": 4.79, "r²SCAN+rVV10": 5.42, "optB88-vdW": 4.78, "RPBE": 6.36, "range": "1.58 eV, 30% of their mean size (0.64 eV without RPBE)", "signs": "agree"}, "in_rev-vdW-DF2": {"bonded": "C to 1 Si; C to 1 Co (×2)", "bonds_to_the_slab_Å": {"C3–Si(s)": [2.01], "C5–Co(s)": [2.13], "C7–Co(s)": [2.21]}, "own_bonds_Å": {"C1–C3": 1.47, "C3–C5": 1.5, "C5–C7": 1.42, "C1–C9": 1.37, "C7–C9": 1.45}, "bader_charge_e": -0.57, "bader_charges_e": {"C1": -0.04, "C3": -0.48, "C5": -0.13, "C7": -0.1, "C9": -0.03}, "work_function_eV": {"clean": 4.79, "with_it": 4.48}, "d_band_centre_of_the_bonded_atoms_when_clean_eV": -1.05, "largest_move_of_a_slab_atom_Å": 0.19, "poses_and_their_eV_above_it_on_the_structures_mesh": [["C to 1 Si; C to 1 Co (×2)", 0.0], ["C to 1 Co (×2); C to 1 Si", 0.03], ["C to 1 Co (×2); C to 1 Si", 0.15], ["C to 1 Co (×3); C to 1 Co and 1 Si; C to 1 Si", 0.63]], "structure_Å": "C1 0.00 0.00 2.58; H2 -0.53 0.93 2.78; C3 -0.65 -1.23 2.10; H4 -1.61 -1.55 2.51; C5 0.47 -2.22 1.98; H6 0.31 -3.28 2.17; C7 1.69 -1.53 2.20; H8 2.65 -1.99 2.41; C9 1.36 -0.16 2.58; H10 2.09 0.61 2.81; Si(s) -0.81 -0.98 0.11; Co(s) 1.42 -2.08 0.08"}, "run_times": ["a search for a fragment's poses with the learned potential PET-MAD (106 atoms): 849 s on 16 vCPUs (AMD EPYC).", "relaxations with a learned potential, and not DFT (106 atoms): 15 s on one shared H100.", "rev-vdW-DF2 relaxation of a slab, 6 runs (96 to 106 atoms): 26 to 246 s each on 16 vCPUs (AMD EPYC).", "rev-vdW-DF2 single point on a slab, with a search for lower electronic states, 3 runs (96 to 106 atoms): 20 to 710 s each on 16 vCPUs (AMD EPYC).", "r²SCAN+rVV10 single point on a slab, with a search for lower electronic states, 2 runs (96 to 106 atoms): 140 to 221 s each on 16 vCPUs (AMD EPYC).", "optB88-vdW single point on a slab, with a search for lower electronic states, 2 runs (96 to 106 atoms): 38 to 82 s each on 16 vCPUs (AMD EPYC).", "RPBE single point on a slab, with a search for lower electronic states, 2 runs (96 to 106 atoms): 33 to 56 s each on 16 vCPUs (AMD EPYC).", "rev-vdW-DF2 force constants of an adsorbate by finite differences in the DFT code, 2 runs (106 atoms): 611 to 632 s each on 16 vCPUs (AMD EPYC)."]}